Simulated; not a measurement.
{"compound": "Mo2Cl10", "formula": "Cl10Mo2", "g_per_mol": 546.4, "ligands_with_charges_guessed_from_their_bond_lengths": {"Cl": "[Cl-], bound 8 by 1 Cl, 2 by 1 Cl to 2 metal atoms"}, "crystal": "The start is a measured structure (Sands and Zalkin, 1959, Acta Crystallographica (1,1948-23,1967) 12 723; COD 2310943). As it's used here, it's in C2/m and is made of molecules, with 3 Cl10Mo2 in a primitive cell.", "method": "Plane-wave PAW DFT in VASP 6.6.1, at 520 eV, without spin–orbit coupling. rev-vdW-DF2 relaxed the crystal, with its cell and in its starting symmetry unless a mode at Γ proved clearly unstable, and the free molecule. r²SCAN-D4, r²SCAN+rVV10 and, in all but the dearest crystals, PBE0-D4 are single points on those structures. The compound is taken to stay this crystal and to evaporate whole: melting, other crystal forms, the loss of a ligand and decomposition weren't calculated, so a value doesn't show that it can be sublimed. Each molecule is in a cube that keeps it over 9 Å from its images, with a dipole correction. The crystal's k-mesh is 3×2×2 for its energies, in a primitive cell of 6.0×12.2×12.2 Å. PBE0's exact exchange is cut off at 7 Å in both phases. No other size of molecule was tried in the vapour. Every method shares rev-vdW-DF2's harmonic vibrations. The crystal has no thermal expansion or disorder, which overstates the entropy of sublimation and the pressure. The gas is ideal, with one conformer and any mirror image. Above its melting point the real pressure is the liquid's, which is lower. The vibrations come from finite differences, of 0.015 Å in the gas and 0.015 Å in the crystal, in a cell of 72 atoms at one k-point, with Phonopy and no dipole–dipole correction. Imaginary modes count as real, and none as under 8 cm⁻¹.", "known_errors": ["In a check against measurements, rev-vdW-DF2 met our marks for enthalpies and temperatures, but missed our mark for changes between like compounds. They're mostly halides, carbonyls, cyclopentadienyls and β-diketonates, with no amide or alkoxide. Some vibrations, single points and gases' shapes were redone after its first scores.", "On 69 measured crystals the enthalpy's mean error was 13% in rev-vdW-DF2, 13% in r²SCAN-D4, 19% in r²SCAN+rVV10 and 11% in PBE0-D4, with biases of +8%, +3%, +17% and +3%. Part of that is the measurements', as two of one compound differ by 13% on average, in the 39 that have several. In rev-vdW-DF2 the change between 92 like pairs was off by 14 kJ/mol (81% of its mean size), with the right sign in 40 of the 53 changes of 10 kJ/mol or more.", "On 29, the kelvins at which a measured pressure is reached were off by 8%, 12%, 8% and 12%, in that order of methods, and the pressures by a mean 1.0, 1.6, 1.0 and 1.7 powers of ten. For the 16 metal-organics, hypothetical packings included, log10 of the calculated pressure over the measured one averaged +1.2, +1.9, +0.1 and +2.4, and 9 M(acac)3's entropies of sublimation were 12 to 20% too high, which r²SCAN+rVV10's high enthalpies offset.", "Hypothetical packings were off by 24% in 25 enthalpies and 15% in 6 temperatures, in rev-vdW-DF2. The worst temperature, ZrBr4's, was off by -44%.", "A second DFT program, our DFT code, repeated 44 early crystals' static energies on the same structures. It differed by a mean 1.5% in r²SCAN+rVV10, but was always lower in rev-vdW-DF2: by 4 to 7% for compounds with carbon, and by up to 18% for halides.", "In small crystals, 680 eV (six tested) or finer grids (five) moved the static energies by 0.6% at most. Another 3 Å on the least vacuum and the mesh's least repeat (eleven) moved them by up to 0.3%, or 2% in SbI3. A larger cell for the vibrations moved six crystals' entropies by up to 1.6%, and their lowest optical modes by up to 7%, but in 39 whose first cell had forces of over 0.04 eV/Å it moved the entropy by up to 6%, and in 17 of those a low mode by 10 to 58%. ", "For a random 30 early molecules of over 35 atoms, a longer search of the gas's shapes, from another seed, gained at most 0.6 kJ/mol (0.3% of the static energy). "], "spin": {"net_unpaired_electrons": "2", "about": "The lowest that was found in r²SCAN, for the molecule in its starting shape. It's held in both phases, with the crystal's molecules parallel. The others may differ in a metal's own spin, and so needn't be a ladder of couplings. The monomer's spin was chosen separately.", "others_in_kJ_per_mol_above_it": {"0 (opposed spins)": 1, "0": 76, "4": 183, "6": 363}}, "sublimation": [{"change": "Mo2Cl10, crystal → Mo2Cl10, gas", "static_energy_kJ_per_mol": {"rev-vdW-DF2": 140.7, "r²SCAN-D4": 110.7, "r²SCAN+rVV10": 132.2, "PBE0-D4": 118.6, "range": "30.0 kJ/mol, 24% of their mean size"}, "enthalpy_at_298_K_kJ_per_mol": {"rev-vdW-DF2": 135.9, "r²SCAN-D4": 105.8, "r²SCAN+rVV10": 127.4, "PBE0-D4": 113.8, "range": "30.1 kJ/mol, 25% of their mean size"}, "entropy_at_298_K_and_1_bar_J_per_mol_K": 210, "zero_point_change_kJ_per_mol": -2.1}, {"change": "1/2 Mo2Cl10, crystal → MoCl5 (the monomer), gas", "static_energy_kJ_per_mol": {"rev-vdW-DF2": 100.3, "r²SCAN-D4": 82.8, "r²SCAN+rVV10": 97.8, "PBE0-D4": 85.5, "range": "17.5 kJ/mol, 19% of their mean size"}, "enthalpy_at_298_K_kJ_per_mol": {"rev-vdW-DF2": 95.6, "r²SCAN-D4": 78.0, "r²SCAN+rVV10": 93.0, "PBE0-D4": 80.7, "range": "17.6 kJ/mol, 20% of their mean size"}, "entropy_at_298_K_and_1_bar_J_per_mol_K": 195, "zero_point_change_kJ_per_mol": -2.7}], "vapour_pressure_over_the_crystal": {"°C": [25, 50, 100, 150], "log10_Pa": {"r²SCAN-D4": [1.5, 2.6, 4.2, 5.5], "r²SCAN+rVV10": [-1.1, 0.2, 2.2, 3.7], "PBE0-D4": [1.1, 2.1, 3.9, 5.2]}, "K_at_which_it_is_133_Pa_(1_Torr)": {"rev-vdW-DF2": 383, "r²SCAN-D4": 312, "r²SCAN+rVV10": 372, "PBE0-D4": 323, "range": "71 K, 20% of their mean size"}, "share_of_the_molecules_there": {"Mo2Cl10": {"rev-vdW-DF2": 1.9e-05, "r²SCAN-D4": 0.00014, "r²SCAN+rVV10": 9.3e-05, "PBE0-D4": 2.7e-05}, "MoCl5 (the monomer)": {"rev-vdW-DF2": 1.0, "r²SCAN-D4": 1.0, "r²SCAN+rVV10": 1.0, "PBE0-D4": 1.0}}}, "parts_of_the_first_static_energy_kJ_per_mol": {"parting_the_rigid_molecules_in_rev-vdW-DF2": 143.3, "their_relaxing_in_the_gas_in_rev-vdW-DF2": -2.5, "the_D4_term_of_r²SCAN-D4": 73.4, "the_D4_term_of_PBE0-D4": 147.8}, "in_rev-vdW-DF2": {"mean_bonds_Å": {"measured": {"Mo–Cl": 2.343}, "relaxed_crystal": {"Mo–Cl": 2.353}, "gas": {"Mo–Cl": 2.356}}, "crystal": {"density_g_per_cm3": 3.036, "short_contacts_between_molecules_Å": {"Cl···Cl": 3.48, "Mo···Cl": 4.21}, "lowest_optical_modes_at_Γ_cm-1": "32 34 34 37 41 41 44 49 49 52 53 54", "space_group": "C2/m", "hall_symbol": "-C 2y", "cell_Å_and_degrees": [17.054, 17.556, 6.023, 90.0, 96.03, 90.0], "fractional_sites": "Mo 0.5000 0.6101 0.0000; Mo 0.3339 0.1094 0.4385; Cl 0.5766 0.5969 0.3312; Cl 0.4174 0.6942 0.1371; Cl 0.0784 0.0000 0.8691; Cl 0.4135 0.1947 0.6317; Cl 0.4140 0.0971 0.1604; Cl 0.2537 0.0961 0.7166; Cl 0.2527 0.1935 0.2449; Cl 0.4108 0.0000 0.6234; Cl 0.2571 0.0000 0.2536"}, "gas": {"Mo2Cl10": {"search": "The learned potential OrbMol-v2 relaxed 8 shaken starts, with any groups turned, and no other isomer tried. DFT relaxed the shape that it has in the crystal's start, and the potential's lowest. They ended within 0.3 kJ/mol.", "ligand_atoms_at_bonding_distance": "Mo has 6 Cl (×2)", "dipole_D": 0.0, "symmetry_within_0.3_Å": {"symmetry_number": 4}, "lowest_modes_cm-1": "39 48 55 65 77 93 107 113 121 127 136 137", "structure_Å": "Mo -1.117 1.472 0.467; Mo 1.117 -1.472 -0.467; Cl -2.521 -0.154 1.203; Cl -2.731 2.587 -0.671; Cl 0.583 2.708 -0.393; Cl -1.294 2.717 2.354; Cl -0.583 -2.708 0.393; Cl 1.294 -2.717 -2.355; Cl 2.521 0.154 -1.203; Cl 2.731 -2.587 0.671; Cl 0.713 0.064 1.502; Cl -0.713 -0.064 -1.502"}, "MoCl5 (the monomer)": {"search": "The learned potential OrbMol-v2 relaxed 32 shaken starts, with its groups turned and its ligands swung about the metal. DFT relaxed the shape that it has in the crystal's start, and the potential's lowest. They ended within 0.3 kJ/mol.", "net_unpaired_electrons": 1, "ligand_atoms_at_bonding_distance": "Mo has 5 Cl", "dipole_D_in_r²SCAN": 0.66, "symmetry_within_0.3_Å": {"symmetry_number": 6}, "lowest_modes_cm-1": "49 58 121 139 169 171 176 312 375 381 403 429", "structure_Å": "Mo -0.017 0.027 -0.007; Cl -0.598 -1.343 1.672; Cl -1.189 1.866 -0.464; Cl -1.312 -1.241 -1.440; Cl 1.353 1.178 1.456; Cl 1.794 -0.533 -1.206"}}}, "doubts": ["Some of these results are doubtful; see the notes after them."], "notes_on_the_results": {"doubts": ["One k-point may be too few for the crystal's vibrations (its gap is 0.0 eV, and their cell has forces of up to 0.10 eV/Å), so the entropy and its lowest modes are less sure.", "The crystal has partly filled levels in rev-vdW-DF2, so its electronic state is unsure."]}, "run_times": ["r²SCAN single point on a molecule, to choose its spin, in VASP, 7 runs (6 to 12 atoms): 70 to 411 s each on 16 vCPUs (AMD EPYC, Intel Xeon).", "rev-vdW-DF2 relaxation of a crystal and its cell in VASP (36 atoms): 5,611 s on 16 vCPUs (Intel Xeon).", "rev-vdW-DF2 force constants of a crystal by finite differences in VASP, 2 runs (72 atoms): 5,954 to 6,317 s each on 16 vCPUs (AMD EPYC).", "phonons and free energies from the force constants, in Phonopy (36 atoms): 2 s on 4 vCPUs (Intel Xeon).", "single points on a crystal, up to r²SCAN+rVV10, in VASP (36 atoms): 1,213 s on 16 vCPUs (AMD EPYC).", "single points on a crystal, up to PBE0, in VASP (36 atoms): 15,954 s on 32 vCPUs (AMD EPYC).", "rev-vdW-DF2 single point on a molecule in its crystal's shape, in VASP, 2 runs (12 atoms): 221 to 411 s each on 16 vCPUs (AMD EPYC).", "a search of a molecule's shapes, with the learned potential OrbMol-v2, 2 runs (6 to 12 atoms): 21 s each on 8 vCPUs (AMD EPYC, Intel Xeon).", "rev-vdW-DF2 relaxation of a molecule in VASP, 4 runs (6 to 12 atoms): 628 to 1,798 s each on 16 vCPUs (AMD EPYC, Intel Xeon).", "rev-vdW-DF2 force constants of a molecule by finite differences in VASP, 2 runs (6 to 12 atoms): 1,004 to 1,105 s each on 16 vCPUs (AMD EPYC).", "single points on a molecule, up to r²SCAN+rVV10, in VASP, 2 runs (6 to 12 atoms): 589 to 1,170 s each on 16 vCPUs (AMD EPYC, Intel Xeon).", "single points on a molecule, up to PBE0, in VASP, 2 runs (6 to 12 atoms): 199 to 893 s each on 16 vCPUs (AMD EPYC)."]}